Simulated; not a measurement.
{"formula": "Ba2ZnPuS5", "space_group": "Cmc2_1", "property": "refractive index and optical absorption", "method": {"name": "r²SCAN+rVV10 by independent particles, moved to HSE06's gap, without excitons, local fields, phonons or spin–orbit coupling", "program": "dft", "known_error": "We have no test on magnets, and in our tests on 54 other crystals with direct gaps over 1.2 eV, it missed the refractive index measured below the gap by 3% on average."}, "notes": ["In a magnet one shift for all transitions is crude, and those within an ion's own shell, which colour many such crystals, are missing. With Pu, spin–orbit coupling could lower the edge by anything from almost nothing to about 1.2 eV, and no value from this spectrum is corrected for that. If p, d or f levels of Pu form a band edge, spin–orbit coupling mixes them, which can brighten a weak or forbidden transition, though not one that parity forbids. r²SCAN+rVV10 misplaces the f levels of Pu, so the transitions from or to them are unreliable.", "Spin–orbit coupling, which is left out, splits a partly filled f shell, and may change the gap and this spectrum markedly.", "The onsets share the error of HSE06's gap. We have no test on such magnets, and in our tests on four magnetic dioxides of actinides HSE06 missed the measured gap by 0.3 eV on average.", "Coordinates of k are in the reciprocal axes of the conventional cell.", "The remaining notes are on the crystal's structure and ground state.", "A partly filled 5f shell has several states in r²SCAN, and a calculation can end in one that is up to 0.1 eV per atom above the lowest, with another gap and another ranking of the magnetic orders.", "r²SCAN puts the filled 5f levels of plutonium too high and the empty ones too low, so the real gap may be much wider than r²SCAN's.", "With spin–orbit coupling a gap in r²SCAN+rVV10 is usually too narrow, so it needn't be nearer the real one than the gap without.", "r²SCAN+rVV10 can choose the wrong magnetic order, or give one to a crystal that really has none."], "caution": "The crystal's structure or ground state is in some doubt; see the notes after the results.", "values": {"refractive_index_at_long_wavelengths": 2.45, "electronic_permittivity": 5.98, "refractive_index_at_589_nm": 2.56, "refractive_index_at_589_nm_by_polarisation": {"along a": 2.69, "along b": 2.57, "along c": 2.44}, "birefringence_at_long_wavelengths": 0.201, "birefringence_at_589_nm": 0.243, "abbe_number": null, "onset_of_direct_absorption_at_1_per_μm_eV": 1.7, "onset_above_band_gap_eV": 0.3, "onset_of_direct_absorption_at_10_per_μm_eV": 2.95, "direct_absorption_at_589_nm_per_μm": 8.3, "efficiency_of_an_ideal_solar_cell_0.5_μm_thick_by_direct_absorption_percent": 22.8}, "structure": {"cell": {"a": 4.121, "b": 17.729, "c": 12.725}, "sites": [["Ba", "4a", 0, 0.1123, 0], ["Ba", "4a", 0, 0.1245, 0.3664], ["Zn", "4a", 0, 0.4444, 0.2545], ["Pu", "4a", 0, 0.2008, 0.6692], ["S", "4a", 0, 0.0482, 0.6584], ["S", "4a", 0, 0.2936, 0.031], ["S", "4a", 0, 0.3103, 0.311], ["S", "4a", 0, 0.3477, 0.6807], ["S", "4a", 0, 0.5016, 0.4128]], "relaxed_in": "r²SCAN+rVV10", "starting_structure": "a calculated one from the Alexandria database"}, "ground_state": {"method": "r²SCAN+rVV10", "program": "dft", "energy_above_hull_meV_per_atom": 5, "magnetic_order": "ferromagnetic"}, "notes_on_the_results": {"notes": ["Every transition is moved up by 0.76 eV, which makes the least direct gap 1.65 eV, as in HSE06. The band gap in HSE06 is 1.40 eV, and without phonons nothing is absorbed between the two.", "The transition across r²SCAN+rVV10's least direct gap, at the zone-boundary point k = (0.5, 0.5, 0), is forbidden or nearly so: its Kane energy 2|p|²/m is under 0.01 eV. The first transition at that point whose mean Kane energy is 1 eV or more lies 2.55 eV higher.", "The polarisations' onsets lie close together: their spread, from where one reaches 1 per μm to where all do, is 0.07 eV.", "Up to 9 eV, the mean ε₂, smoothed by 0.1 eV, has peaks of 1.7 at 2.1 eV, 2.8 at 3.6 eV, 5.1 at 4.9 eV and 7.6 at 7.4 eV.", "Light of 589 nm lies above the direct gap, so the index there is the real part of a complex one, which we haven't tested and which can change fast with the wavelength. The mean index doesn't rise from 656 nm to 486, where it is 2.64 and 2.54, so it has no Abbe number.", "Sunlight (AM1.5G) offers 32.8 mA/cm² above the band gap of 1.40 eV, of which a film 500 nm thick on a mirror, with no reflection at its front, absorbs 22.6 by direct transitions. With only the radiative loss of a perfect absorber with that gap, a film's efficiency would be 22.8%.", "The remaining notes are on the crystal's structure and ground state.", "The ground state's moments on plutonium are the spins alone, without the orbital moments that spin–orbit coupling brings. The real moments on plutonium, and their order, may be quite different, or they may vanish."]}, "run_times": {"this_property": ["HSE06 single point with band energies, 2 runs (18 atoms, 20 k-points, bands at 5 k-points, spin-polarised): 14 to 21 min each on 16 vCPUs (Intel Xeon).", "PBEsol+U single point, 2 runs (18 atoms, 10 k-points, spin-polarised): 30 s to 2.4 min each on 4 vCPUs (Intel Xeon).", "PBEsol+U search for the lowest filling of the orbitals (18 atoms, 10 k-points, spin-polarised, light settings): 4.7 min on 4 vCPUs (Intel Xeon).", "r²SCAN+rVV10 single point with independent-particle optics, 2 runs (18 atoms, 120 k-points, spin-polarised): 3.8 min (1 k-point for the optics, 72 empty bands) and 33 min (128 empty bands, k·p interpolation between the k-points) on 16 vCPUs (Intel Xeon).", "Together these used 20 vCPU-hours."]}}